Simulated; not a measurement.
{"property": "capture of carriers at a defect's level", "host": "diamond", "formula": "C", "space_group": "Fd-3m", "defect": "Mg on a site of C", "symbol": "Mg_C", "level": "(+1/0)", "series": ["Capture at the levels of Mg_C in diamond", "Capture at the (+1/0) level of Mg_C in diamond, alone and with a neighbouring defect", "Capture at the (+1/0) level of defects on a site of C in diamond", "Capture at the (+1/0) level of Mg on a group-IV site, in several hosts"], "method": "Every value is calculated by DFT, and not measured, in our plane-wave PAW DFT code. Each is under its method's name: the screened hybrid HSE06; DD-r²SCAN, which is r²SCAN with a share of 1/ε∞ = 0.173 of unscreened exact exchange; the middle-range hybrid HISS; or plain r²SCAN, whose gap is too narrow. The cell has 216 sites, on r²SCAN's lattice, with a shifted 2×2×2 k-mesh and smooth cutoffs centred on 390 eV (HSE06, DD-r²SCAN, HISS and r²SCAN). Each charge's start came from a search of many sites, shapes and spins in r²SCAN and HSE06, on an earlier build. HSE06 relaxed those starts. To find two states that a downhill path joins, one charge's structure is then given the other charge and relaxed. Each method relaxed both states at those spins, and followed each along the line through the minima, with closed shells kept unpolarised. Lower electronic states were searched for at both minima's structures, and not at the other points. The points take a looser SCF tolerance than the default, which moved a test's energy by under 0.2 meV. Where the carrier leaves its orbital on the defect, the difference of the two curves is extended as a straight line. Levels have Kumagai and Oba's correction (Phys. Rev. B 89, 195205), and count from that method's own band edges. Cross-sections follow Alkauskas, Yan and Van de Walle (Phys. Rev. B 90, 075202), on each method's anharmonic curves. All take HSE06's electron–phonon coupling with the bands within 26 meV of the edge, uncorrected for the cell's charge, and a point charge's Sommerfeld factor at HSE06's harmonic mean mass. That analysis is by our own code. There is no spin–orbit coupling, dispersion term, vibrational entropy or narrowing of the gap by vibrations.", "lab_check": {"result": "This kind missed most of the marks that were set before it was compared with measurements. Only its levels passed. The figures are HSE06's, mostly for Si, Ge and GaN, and no gate oxide or silicon nitride was checked.", "levels": "Passed in HSE06 and DD-r²SCAN, and missed in the other two. 55 of 57 were found, and missed by 0.13 eV on average (10% of the gap), and by up to 0.67. DD-r²SCAN's missed by 0.13, HISS's by 0.18 and r²SCAN's by 0.28. Differences within a host missed by 0.14 eV, which is 90% of their mean size, though those over 0.2 eV had the right sign in 93% of pairs. The only three in oxides (Ga₂O₃ and ZnO) were all about 0.4 eV too shallow (34 to 71% of their depth). HSE06's gaps of GaN and AlN are 8% too narrow, and the other hybrids' 5 to 16% too wide. Oxides' gaps may be further off.", "relaxation_energies": "Missed. 20 were too large by 0.17 eV on average (53% of the measured mean), as an offset and not a factor, and the other hybrids' were larger still. In GaN about 0.07 eV of that comes from how the measured ones are defined. Changes within a host were good to 28%, and those over 0.1 eV had the right sign in 96% of pairs. Ten phonon energies were 37% too low, largely as they leave out the ions beyond the cell.", "light": "Missed. All 16 energies were too low, by 0.45 eV on average (17%; DD-r²SCAN's missed by 12% and HISS's by 11%) and by up to 1.3 in ZnO, though changes over 0.2 eV within a host all had the right sign. Ten widths in GaN were within 11% on average, but their order was unreliable.", "cross_sections": "Missed badly. 30 of 44 got a value. The 16 that release under three times their relaxation energy were off by a median factor of 10, and by up to 10⁵. The other 14 were off by a median factor of about 6,000, and by up to 10¹⁰ or more, nearly all too low, as were all 7 at attractive centres.", "barriers": "Missed. The cross-sections' own had a value for only 11, which missed by 0.02 eV on average, or as much as their size. Of the 16 classical barriers on the curves, 8 were under 0.1 eV, and the rest were 0.12 to 2.3 eV. So a high barrier or a small cross-section here doesn't show that the real capture is slow."}, "known_error": "A random sample, of 69 levels of 25 defects, was repeated in HSE06 in a cell about twice as large, at one k-point. In gaps over 2 eV the levels moved by 0.3% of the gap on average, the relaxation energies by 1.5% of their mean and the barriers by 5% of theirs. In narrower gaps those were 1.3%, 7% and 27%, the last mostly in a few cases. Cross-sections typically moved under twofold, but at worst by over 10⁵ (in Ge). By the later, fuller set of those repeats, about one in nine distances between the minima, and one in seven Huang–Rhys factors, moved by 10% or more. Searching 26 crossings in all coordinates changed their barriers by about 20% of their mean, and lowered 5 by over 0.1 eV. In a small cell, VASP's HSE06 repeated 172 sums of the two relaxation energies to 0.3% of their mean in the wider gaps, and to 0.5% in the narrower. In one more it ended in another electronic state, and was 55% higher. A barrier that rests on an extended curve is rough. Searching 61 defects again, with three times the random moves, found a lower state at 7 of their 183 stable charges (4%).", "definitions": "Q is the mass-weighted distance along the straight line from the higher charge's minimum (x = 0) to the lower's (x = 1). A charge's relaxation energy is its energy at the other's structure above its own minimum. Its phonon energy is from the cell's curvature along Q about that minimum, and its Huang–Rhys factor counts the phonons in its relaxation. A barrier on the curves is the least classical energy at which the two states meet, with the carrier at its band's edge. Tunnelling or a crossing off the line can make a real activation energy far lower, and a repulsive centre's field adds to it. Marcus's is (released − λ)²/4λ, for the mean relaxation energy λ, where the two are within twofold. A capture is inverted if it releases more than the final charge's relaxation energy. Light's energies are vertical ones, between the level and that band's edge. They're given where they lie in the gap and both charges keep the carrier on the defect, and don't show that it glows. A width is at half height, for a Gaussian. It takes one vibration along the line for all those in the cell, and so is narrower than they would give wherever soft and stiff ones both take part. A cross-section is for direct capture by many phonons alone, into one final structure, and is the coefficient over √(3kT/m), with the density-of-states mass. It leaves out capture through excited or hydrogen-like states, other vibrations, Auger capture and light, so a real one can be far larger. The carrier is taken to be in its band, though many oxides trap holes by themselves. A host's atom between the sites, with an empty site beside it, has sometimes just swung aside by about 1 Å, with its bonds whole. A small v is a vacancy.", "notes_with_values_in_HSE06_unless_they_name_another_method": ["Some of these results are doubtful; see the notes after them."], "band_gap_eV": {"HSE06": 5.29, "DD-r²SCAN": 5.59, "HISS": 6.02, "r²SCAN": 4.36}, "level_above_valence_band_eV": {"HSE06": 1.32, "DD-r²SCAN": 1.45, "HISS": 1.59, "r²SCAN": 0.88}, "distance_between_the_minima_u½Å": {"HSE06": 0.4, "DD-r²SCAN": 0.48, "HISS": 0.54, "r²SCAN": 0.33}, "longest_move_of_an_atom_Å": {"HSE06": 0.05, "DD-r²SCAN": 0.06, "HISS": 0.07, "r²SCAN": 0.04}, "states": [{"charge": 1, "net_spin_μB": 3, "structure_in_HSE06": "One Mg lies on a 4-fold site of C, with 12 C at 1.87 to 2.56 Å. Only an atom's twelve nearest neighbours are counted, and others may be as near as the last.", "relaxation_energy_eV": {"HSE06": 0.15, "DD-r²SCAN": 0.16, "HISS": 0.19, "r²SCAN": 0.12}, "phonon_energy_meV": {"HSE06": 87, "DD-r²SCAN": 76, "HISS": 72, "r²SCAN": 93}, "Huang_Rhys_factor": {"HSE06": 1.7, "DD-r²SCAN": 2.2, "HISS": 2.7, "r²SCAN": 1.3}}, {"charge": 0, "net_spin_μB": 2, "structure_in_HSE06": "One Mg lies on a 4-fold site of C, with 12 C at 1.84 to 2.58 Å. Only an atom's twelve nearest neighbours are counted, and others may be as near as the last.", "relaxation_energy_eV": {"HSE06": 0.15, "DD-r²SCAN": 0.18, "HISS": 0.21, "r²SCAN": 0.04}, "phonon_energy_meV": {"HSE06": 91, "DD-r²SCAN": 81, "HISS": 80, "r²SCAN": 89}, "Huang_Rhys_factor": {"HSE06": 1.6, "DD-r²SCAN": 2.2, "HISS": 2.7, "r²SCAN": 0.42}}], "electron_capture": {"reaction": "Mg_C(+1) + e⁻ → Mg_C(0)", "centre": "attractive", "energy_released_eV": {"HSE06": 3.98, "DD-r²SCAN": 4.13, "HISS": 4.43, "r²SCAN": 3.48}, "barrier_rests_on_an_extended_curve_in": "HSE06, DD-r²SCAN, HISS and r²SCAN", "barrier_on_the_curves_eV": {"HSE06": "over 2.5", "DD-r²SCAN": "over 2.5", "HISS": "over 2.5", "r²SCAN": "over 2.5"}, "Marcus's_barrier_eV": {"HSE06": "over 2.5", "DD-r²SCAN": "over 2.5", "HISS": "over 2.5"}, "emitted_light_eV": {"HSE06": 3.83, "DD-r²SCAN": 3.96, "HISS": 4.21, "r²SCAN": 3.44}, "its_width_at_0_K_eV": {"HSE06": 0.27, "DD-r²SCAN": 0.28, "HISS": 0.31}, "absorbed_light_that_frees_the_carrier_eV": {"HSE06": 4.12, "DD-r²SCAN": 4.3, "HISS": 4.62, "r²SCAN": 3.59}, "doubts_on_the_cross_section": "In HSE06 the capture releases over three times its relaxation energy, where one vibration gives far too little, and other routes usually take over. An attractive centre often captures much faster through its hydrogen-like states.", "direct_multiphonon_cross_section_at_300_K_cm²": {"HSE06": "under 1e-24", "DD-r²SCAN": "under 1e-24", "HISS": "under 1e-24", "r²SCAN": "under 1e-24"}, "in_HSE06": {"coupling_eV_per_u½Å": 0.059, "coupling_taken_at": "Mg_C(0)", "Sommerfeld_factor_at_300_K": 17.0}}, "hole_capture": {"reaction": "Mg_C(0) + h⁺ → Mg_C(+1)", "centre": "neutral", "energy_released_eV": {"HSE06": 1.32, "DD-r²SCAN": 1.45, "HISS": 1.59, "r²SCAN": 0.88}, "barrier_on_the_curves_eV": {"HSE06": "over 2.5", "DD-r²SCAN": "over 2.5", "HISS": "over 2.5"}, "Marcus's_barrier_eV": {"HSE06": 2.31, "DD-r²SCAN": 2.41, "HISS": 2.36}, "emitted_light_eV": {"HSE06": 1.17, "DD-r²SCAN": 1.29, "HISS": 1.4, "r²SCAN": 0.76}, "its_width_at_0_K_eV": {"HSE06": 0.27, "DD-r²SCAN": 0.26, "HISS": 0.28, "r²SCAN": 0.26}, "absorbed_light_that_frees_the_carrier_eV": {"HSE06": 1.47, "DD-r²SCAN": 1.63, "HISS": 1.8, "r²SCAN": 0.92}, "doubts_on_the_cross_section": "In HSE06 the capture releases over three times its relaxation energy, where one vibration gives far too little, and other routes usually take over. The coupling is that of one of several orbitals of nearly the same energy, so the carrier's own may differ.", "direct_multiphonon_cross_section_at_300_K_cm²": {"HSE06": 6e-23, "DD-r²SCAN": "under 1e-24", "HISS": "under 1e-24", "r²SCAN": 1.2e-19}}, "agreement_between_methods": {"the_level_lies": {"in the gap's lower half": "HSE06, DD-r²SCAN, HISS and r²SCAN"}, "the_lower_barrier_on_the_curves_is": {"neither, within 0.05 eV or both too high": "HSE06, DD-r²SCAN and HISS", "the hole's": "r²SCAN"}, "the_electron's_capture_is": {"inverted": "HSE06, DD-r²SCAN, HISS and r²SCAN"}, "the_hole's_capture_is": {"inverted": "HSE06, DD-r²SCAN, HISS and r²SCAN"}, "range_of_λ_among_the_hybrids_as_percent_of_its_mean": 32}, "atoms_in_HSE06": {"orbital_that_takes_the_carrier": "By Löwdin's projections at x = 0.5 and one k-point, which can make like atoms differ, it has 32% on C2 (mostly p) and 32% on C4 (mostly p), and 5% on the half of the atoms that is furthest from the defect.", "bonds_and_near_distances_that_change_most_Å_from_+1_to_0": ["C2–Mg1 1.868 → 1.839", "C4–Mg1 1.868 → 1.839", "C6–Mg1 2.560 → 2.535", "C8–Mg1 2.560 → 2.535", "C7–Mg1 2.560 → 2.535", "C5–Mg1 2.560 → 2.535"], "columns": "atom | place at x = 0, in Å from the defect's middle | move to x = 1, in Å | moments at x = 0 and 1, in μB", "nearest_atoms": ["Mg1 | 0.00 0.00 0.00 | 0.00 0.00 -0.03 | 0.21 0.14", "C1 | 1.08 -1.08 -1.08 | 0.01 -0.01 -0.01 | 0.36 0.40", "C2 | -1.08 -1.08 1.08 | 0.02 0.02 -0.04 | 0.36 0.10", "C3 | -1.08 1.08 -1.08 | -0.01 0.01 -0.01 | 0.36 0.40", "C4 | 1.08 1.08 1.08 | -0.02 -0.02 -0.04 | 0.36 0.10", "C5 | -1.81 0.01 -1.81 | 0.00 0.00 0.01 | 0.04 0.04", "C6 | 1.81 -0.01 -1.81 | 0.00 0.00 0.00 | 0.04 0.04", "C7 | -0.01 1.81 -1.81 | 0.00 0.00 0.00 | 0.04 0.04", "C8 | 0.01 -1.81 -1.81 | 0.00 0.00 0.01 | 0.04 0.04"]}, "curves_in_HSE06": {"columns": "x | Q in u½Å | the cell's energy in eV above its own minimum, of Mg_C(+1) | of Mg_C(0). Brackets mark a point that the curve leaves out, as one charge's electrons are changing their state there or before it, and a dash one that wasn't obtained.", "points": ["-4.46 | -1.76 | 2.591 | –", "-3.23 | -1.28 | 1.392 | –", "-2.09 | -0.82 | 0.591 | –", "-0.98 | -0.39 | 0.135 | (0.222)", "0.00 | 0.00 | 0.000 | 0.149", "0.25 | 0.10 | 0.009 | 0.085", "0.50 | 0.20 | 0.036 | 0.038", "0.75 | 0.30 | 0.082 | 0.010", "1.00 | 0.40 | 0.147 | 0.000", "1.96 | 0.77 | 0.581 | 0.146", "2.93 | 1.16 | 1.340 | 0.611", "3.89 | 1.54 | 2.429 | 1.410", "4.88 | 1.93 | 3.924 | 2.609"]}, "host_crystal": {"primitive_cell_Å": ["0.0000 1.7799 -1.7799", "-1.7799 -1.7799 0.0000", "0.0000 1.7799 1.7799"], "supercell_matrix": [[-3, 0, 3], [-3, 0, -3], [-3, -6, -3]], "nearest_image_Å": 10.7, "means_over_directions_in_r²SCAN": {"optical_permittivity": 5.78, "static_permittivity": 5.78}, "masses_of_one_band_and_valley_in_HSE06": {"electron": {"density_of_states": 0.48, "harmonic_mean": 0.37}, "hole": {"density_of_states": 0.61, "harmonic_mean": 0.33}}}, "notes_on_the_results": {"notes_with_values_in_HSE06_unless_they_name_another_method": ["In r²SCAN the carrier changes its orbital on the defect between the minima. The curves keep to one orbital, so barriers beyond that change are less sure."]}, "run_times": ["HSE06 relaxation and search for lower electronic states in our DFT code, 3 runs (216 atoms): 23 to 69 s each on one H100.", "HSE06 in our DFT code: both charges' relaxations, the points of both curves, and the searches for lower electronic states (216 atoms): 223 s on one H100.", "HSE06 relaxation of the perfect supercell, and band edges in the primitive cell, in our DFT code (216 atoms): 9 s on one H200.", "HSE06 electron–phonon couplings with the band edges in our DFT code (216 atoms): 150 s on one H100.", "DD-r²SCAN in our DFT code: both charges' relaxations, the points of both curves, and the searches for lower electronic states (216 atoms): 239 s on one H100.", "DD-r²SCAN relaxation of the perfect supercell, and band edges in the primitive cell, in our DFT code (216 atoms): 15 s on one H200.", "HISS in our DFT code: both charges' relaxations, the points of both curves, and the searches for lower electronic states (216 atoms): 275 s on one H100.", "HISS relaxation of the perfect supercell, and band edges in the primitive cell, in our DFT code (216 atoms): 27 s on one H200.", "r²SCAN in our DFT code: both charges' relaxations, the points of both curves, and the searches for lower electronic states (216 atoms): 1,316 s on 32 vCPUs (AMD EPYC 9755).", "r²SCAN relaxation of the perfect supercell, and band edges in the primitive cell, in our DFT code (216 atoms): 27 s on 32 vCPUs (Intel Xeon)."]}